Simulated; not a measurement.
{"formula": "Hf6WZn5", "space_group": "Cmmm", "property": "plasma frequency and Fermi velocity", "method": {"name": "r²SCAN", "program": "The DFT code and BoltzTraP2 26.3.1", "known_error": "In our tests on 28 metals, its plasma frequencies missed the measured ones by 13% in the median and were mostly too high, most of all in the magnets Fe and FeSn, at 1.7 and 2.6 times the measured."}, "notes": ["BoltzTraP2 interpolated the bands from 430 irreducible k-points. The sums over the Fermi surface are at 300 K, without spin–orbit coupling. The plasma frequency is Drude's, unscreened. All electrons are taken to have one mean free path λ, which isn't calculated. Correlations that make electrons heavier are left out."], "structure": {"cell": {"a": 4.674, "b": 13.992, "c": 6.567}, "sites": [["Hf", "4k", 0, 0, 0.2499], ["Hf", "8n", 0, 0.3343, 0.2476], ["W", "2b", 0.5, 0, 0], ["Zn", "2c", 0.5, 0, 0.5], ["Zn", "4i", 0, 0.1625, 0], ["Zn", "4j", 0, 0.1688, 0.5]], "relaxed_in": "r²SCAN", "starting_structure": "a calculated one from the Alexandria database"}, "values": {"plasma_frequency_eV": 2.59, "rms_fermi_velocity_1e5_m_per_s": 2.7, "resistivity_times_mean_free_path_1e-16_ohm_m2": 20.9, "lowest_plasma_frequency_eV": 2.08, "highest_plasma_frequency_eV": 3.06, "resistivity_times_mean_free_path_along_best_axis_1e-16_ohm_m2": 15.6, "resistivity_times_mean_free_path_along_worst_axis_1e-16_ohm_m2": 30.0}, "ground_state": {"method": "r²SCAN", "program": "dft", "energy_above_hull_meV_per_atom": 16, "magnetic_order": "none"}, "notes_on_the_results": {"notes": ["The plasma frequency is 3.06 eV along a, 2.55 along c and 2.08 along b, with a root mean square of 2.59. On their own k-mesh, these sums have 0.63 states per eV and atom at the Fermi level.", "The resistivity times λ is 15.6 × 10⁻¹⁶ Ω m² along a, 21.7 along c and 30.0 along b, with a harmonic mean of 20.9."]}, "run_times": {"this_property": ["r²SCAN single point with band energies, 5 runs (12 atoms, 192 k-points): from 19 s (bands at 72 k-points) to 59 s (bands at 320 k-points) on 16 vCPUs (Intel Xeon), summing to 3.0 min.", "BoltzTraP2, band interpolation and Boltzmann transport, 3 runs (12 atoms): from 2 s (5 bands, 72 irreducible k-points) to 4 s (6 bands, 430 irreducible k-points) on 4 vCPUs (AMD EPYC), summing to 9 s.", "Together these used 49 vCPU-minutes."]}}